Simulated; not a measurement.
{"formula": "GeSe2", "space_group": "I-42d", "property": "a dopant's or impurity's charge states, levels and formation energy", "of": {"defect": "Re on Ge's site"}, "series": ["Guests on Ge's site in GeSe2 (I-42d)", "Re on Ge's site in different crystals"], "results": {"r²SCAN+rVV10": {"method": {"name": "r²SCAN+rVV10 supercell at one k-point, searched from several starting structures in PBEsol, corrected for its size, and set against HSE06's band edges, with the energies of the states that are stable or nearly so from a larger supercell of 96 atoms", "program": "VASP 6.6.1 for the supercells and the alignment of the band edges, and our DFT code for the host's permittivities, gap in HSE06 and competing phases, with our own scripts for the search, the relaxations and the size correction", "known_error": "As it's run here, against 33 measured levels of 4d and 5d metals on a site (21 in Si or Ge), this method was 0.18 eV off on average, or 14% of the gap (35% at worst), and mostly too high, where guessing mid-gap is 26% off. Any that it didn't find in the gap (5) count as at its edge. That passed our mark. The tests of the method as it's run here weren't blind: the calculation, and our rules for which values count, were refined after results on those cases had been seen, though nothing was fitted to them. Formation energies were checked only for 8 interstitial 3d metals in Si, and were 0.43 eV (16%) from measured ones on average, and mostly too low.", "formation_energies": "They are VASP's, all raised by 0.03 eV, which is our DFT code's difference from it on single points at a charge of 0, each with its own elements. That is because VASP's PAW files here are lighter."}, "values": {"host_band_gap_in_HSE06_eV": 2.38, "stable_charges": null, "transition_levels": [{"charges": "+2/+1", "above_valence_band_eV": 0.13, "below_conduction_band_eV": 2.24}, {"charges": "+1/0", "above_valence_band_eV": 0.88, "below_conduction_band_eV": 1.5}, {"charges": "0/-1", "above_valence_band_eV": null, "below_conduction_band_eV": null}, {"charges": "-1/-2", "above_valence_band_eV": null, "below_conduction_band_eV": null}, {"charges": "-2/-3", "above_valence_band_eV": 2.28, "below_conduction_band_eV": 0.1}], "formation_energy_with_fermi_level_at_valence_band_top_eV": {"+2": 0.72, "+1": 0.85, "0": 1.73, "-1": null, "-2": 5.2, "-3": 7.48, "-4": 10.16, "-5": 12.7}, "formation_energy_with_fermi_level_in_mid_gap_eV": null, "growth_for_these_energies": {"chemical_potentials_from_elements_at_0_K_eV": {"Re": 0.0, "Ge": 0.0}}, "unpaired_electrons": {"+2": 1, "+1": 0, "0": 1, "-1": 0, "-2": 1, "-3": 0}, "capture_of_a_carrier": {"charge_before": 1, "captures": "electron", "zero_phonon_line_eV": 1.5, "relaxation_energy_eV": 0.19, "mean_phonon_energy_meV": 23, "huang_rhys_factor": 8.3, "classical_barrier_to_nonradiative_capture_eV": 2.27, "emission_peak_if_radiative_eV": 1.31, "emission_width_at_300_K_eV": 0.24}}, "bader_charges": {"method": "Bader's partition of r²SCAN+rVV10's density in our DFT code, on VASP's structures and spins, in units of e. They are usually much smaller than formal charges.", "by_the_cell's_charge": {"+2": {"guest": 0.98, "atom_that_it_replaces": 1.01, "nearest_neighbours": [{"element": "Se", "count": 4, "mean_charge": -0.3, "in_the_perfect_crystal": -0.5}]}, "+1": {"guest": 0.92, "atom_that_it_replaces": 1.01, "nearest_neighbours": [{"element": "Se", "count": 4, "mean_charge": -0.33, "in_the_perfect_crystal": -0.5}]}, "0": {"guest": 0.87, "atom_that_it_replaces": 1.01, "nearest_neighbours": [{"element": "Se", "count": 4, "mean_charge": -0.41, "in_the_perfect_crystal": -0.5}]}, "−2": {"guest": 0.87, "atom_that_it_replaces": 1.01, "nearest_neighbours": [{"element": "Se", "count": 5, "mean_charge": -0.47, "in_the_perfect_crystal": -0.5}]}, "−3": {"guest": 0.81, "atom_that_it_replaces": 1.01, "nearest_neighbours": [{"element": "Se", "count": 5, "mean_charge": -0.49, "in_the_perfect_crystal": -0.5}]}}}, "second_code": {"method": "Our DFT code repeated the stable states in r²SCAN+rVV10 as single points on VASP's structures and spins, with its own PAW files and its own energies of the elements. It then searched each for a lower electronic state, with the spin free and the atoms held. The structures, the band edges, any change in a larger supercell and any hydrogen-like estimate are taken from the first calculation, so those aren't checked.", "levels_above_valence_band": {"(+2/+1)": {"VASP_eV": 0.13, "dft_eV": 0.12, "difference_as_percent_of_the_gap": -0.3}, "(+1/0)": {"VASP_eV": 0.88, "dft_eV": 0.89, "difference_as_percent_of_the_gap": 0.3}, "(−2/−3)": {"VASP_eV": 2.28, "dft_eV": 2.28, "difference_as_percent_of_the_gap": 0.0}}, "search_by_charge": {"+2": "It found no state more than 0.05 eV lower.", "+1": "It found no state more than 0.05 eV lower.", "0": "It found no state more than 0.05 eV lower.", "−2": "It found no state more than 0.05 eV lower.", "−3": "It found no state more than 0.05 eV lower."}}, "g0w0": {"method": "Our DFT code ran G₀W₀ from r²SCAN, without spin–orbit coupling, on the host's own cell, with a k-mesh of 4×4×4, and on the defect's closed shells, with the supercell's 48 sites and one k-point. A closed shell's quasiparticle gives the level with the atoms held, and our own code corrects that for the cell's size, taking its charge as a point. VASP's energy of the relaxation that follows is added where an electron leaves, and subtracted where one arrives. A level that takes several electrons at once is the mean of its steps. These levels weren't converged in the cell's size or checked against measurements, and a d or f level can depend strongly on the functional from which G₀W₀ starts.", "host's_gap_eV": 2.7, "levels": {"(+2/+1)": {"r²SCAN+rVV10's_level_as_percent_of_HSE06's_gap": 6, "G₀W₀'s_level_above_its_valence_band_eV": 0.18, "as_percent_of_its_gap": 7, "steps": [{"from_charge": 1, "to_charge": 2, "G₀W₀'s_level_with_the_atoms_held_eV": 0.05, "r²SCAN+rVV10's_relaxation_energy_eV": 0.12}]}, "(+1/0)": {"r²SCAN+rVV10's_level_as_percent_of_HSE06's_gap": 37, "G₀W₀'s_level_above_its_valence_band_eV": 1.05, "as_percent_of_its_gap": 39, "steps": [{"from_charge": 1, "to_charge": 0, "G₀W₀'s_level_with_the_atoms_held_eV": 1.23, "r²SCAN+rVV10's_relaxation_energy_eV": 0.19, "change_in_a_larger_supercell_eV": 0.01}]}, "(−2/−3)": {"r²SCAN+rVV10's_level_as_percent_of_HSE06's_gap": 96, "G₀W₀'s_level_above_its_valence_band_eV": 2.57, "as_percent_of_its_gap": 95, "steps": [{"from_charge": -3, "to_charge": -2, "G₀W₀'s_level_with_the_atoms_held_eV": 2.24, "r²SCAN+rVV10's_relaxation_energy_eV": 0.24, "change_in_a_larger_supercell_eV": 0.09}]}}}}, "HSE06": {"method": {"name": "HSE06 supercell at one k-point, with the atoms relaxed from where r²SCAN+rVV10 left them after a search in PBEsol, and corrected for its size, with r²SCAN+rVV10's changes of energy in a larger supercell of 96 atoms", "program": "Our DFT code, after the semilocal runs in VASP 6.6.1, with our own scripts for the search, the relaxations and the size correction", "known_error": "As it's run here, against 33 measured levels of 4d and 5d metals on a site (21 in Si or Ge), this method was 0.12 eV off on average, or 10% of the gap (32% at worst), and mostly too high, where guessing mid-gap is 26% off. Any that it didn't find in the gap (6) count as at its edge. That passed our mark. The tests of the method as it's run here weren't blind: the calculation, and our rules for which values count, were refined after results on those cases had been seen, though nothing was fitted to them."}, "values": {"host_band_gap_eV": 2.45, "stable_charges": null, "transition_levels": [{"charges": "+1/0", "above_valence_band_eV": 0.86, "below_conduction_band_eV": 1.59}, {"charges": "0/-2", "above_valence_band_eV": null, "below_conduction_band_eV": null}, {"charges": "-2/-3", "above_valence_band_eV": 2.42, "below_conduction_band_eV": 0.02}], "capture_of_a_carrier": {"charge_before": 1, "captures": "electron", "zero_phonon_line_eV": 1.59, "relaxation_energy_eV": 0.24, "mean_phonon_energy_meV": 26, "huang_rhys_factor": 9.2, "classical_barrier_to_nonradiative_capture_eV": 1.92, "emission_peak_if_radiative_eV": 1.35, "emission_width_at_300_K_eV": 0.27}}}, "DD-RSH-CAM": {"method": {"name": "DD-RSH-CAM supercell at one k-point, with the atoms relaxed from where r²SCAN+rVV10 left them after a search in PBEsol, and corrected for its size, with r²SCAN+rVV10's changes of energy in a larger supercell of 96 atoms", "program": "Our DFT code, after the semilocal runs in VASP 6.6.1, with our own scripts for the search, the relaxations and the size correction", "known_error": "As it's run here, against 31 measured levels of 4d and 5d metals on a site (21 in Si or Ge), this method was 0.17 eV off on average, or 13% of the gap (32% at worst), and mostly too high, where guessing mid-gap is 25% off. Any that it didn't find in the gap (6) count as at its edge. That passed our mark. It gave no value for 2 more. The tests of the method as it's run here weren't blind: the calculation, and our rules for which values count, were refined after results on those cases had been seen, though nothing was fitted to them."}, "values": {"stable_charges": null, "transition_levels": null}}}, "agreement": "This defect has no settled list of stable charges in r²SCAN+rVV10, HSE06 or DD-RSH-CAM, so the functionals aren't compared on those, or on whether it has donor or acceptor levels. Of the levels that can be compared, (−2/−3) differs most: r²SCAN+rVV10 and HSE06 put it 96% and 99% of the way up their gaps, and differ by 3% of the gap. Levels that aren't settled in r²SCAN+rVV10, HSE06 and DD-RSH-CAM are left out of this comparison, and may differ more. These results aren't independent: the hybrids start from r²SCAN+rVV10's structures and spins, or from each other's, and try no other charge, and r²SCAN+rVV10 takes HSE06's band edges.", "explaining_quantities": {"about": "These are for the first supercell, and the charges that came out stable, except those whose energy is only an estimate. Each functional relaxes from the last one's structure, and stops once it's predicted to gain under 8 meV more (16 in r²SCAN, after its first step), so distances may be a few hundredths of an Å off its own minimum, or still the last one's. One k-point can split bonds that should be equal, by as much as 6% for a soft centre in a narrow gap, and so a splitting of that size doesn't show a real distortion. A guest's move off its site may be false too. Orbitals are Kohn–Sham ones at the supercell's one k-point, which misses the band edges, and count from that functional's own valence-band top with no correction for the cell's charge, so they aren't transition levels. The nearest atoms needn't all be bonded.", "host_band_edges_on_r²SCAN+rVV10's_structure_with_the_mean_potentials_aligned": {"r²SCAN+rVV10": {"valence_band_top_eV": 0.0, "conduction_band_bottom_eV": 1.8}, "HSE06": {"valence_band_top_eV": -0.28, "conduction_band_bottom_eV": 2.09}}, "host_static_permittivity_in_r²SCAN_principal_values": [9.4, 9.4, 10.5], "r²SCAN+rVV10": {"moments_and_shares": "within VASP's atomic spheres", "nearest_atoms_of_the_replaced_atom_Å": {"Se": [2.37, 2.37, 2.37, 2.37]}, "by_charge": {"+2": {"is_settled": false, "nearest_atoms_Å": {"Se": [2.32, 2.32, 2.32, 2.32]}, "guest_off_its_site_Å": 0.01, "largest_move_of_a_host_atom_Å": 0.16, "the_cell's_moment_μB": 1, "moment_on_the_guest_μB": 0.54, "highest_filled_orbital": {"eV": -0.07, "percent_on_the_guest": 21}, "lowest_empty_orbital": {"eV": 0.32, "percent_on_the_guest": 43}}, "+1": {"is_settled": false, "nearest_atoms_Å": {"Se": [2.32, 2.32, 2.32, 2.33]}, "guest_off_its_site_Å": 0.01, "largest_move_of_a_host_atom_Å": 0.13, "the_cell's_moment_μB": 0, "highest_filled_orbital": {"eV": 0.22, "percent_on_the_guest": 41}, "lowest_empty_orbital": {"eV": 0.81, "percent_on_the_guest": 54}}, "0": {"is_settled": false, "nearest_atoms_Å": {"Se": [2.35, 2.35, 2.36, 2.36]}, "guest_off_its_site_Å": 0.01, "largest_move_of_a_host_atom_Å": 0.07, "the_cell's_moment_μB": 1, "moment_on_the_guest_μB": 0.67, "highest_filled_orbital": {"eV": 0.67, "percent_on_the_guest": 50}, "lowest_empty_orbital": {"eV": 1.54, "percent_on_the_guest": 57}}, "-2": {"is_settled": false, "nearest_atoms_Å": {"Se": [2.32, 2.41, 2.42, 2.42, 2.56]}, "guest_off_its_site_Å": 0.45, "largest_move_of_a_host_atom_Å": 1.35, "the_cell's_moment_μB": 1, "moment_on_the_guest_μB": 0.57, "highest_filled_orbital": {"eV": 0.8, "percent_on_the_guest": 40}, "lowest_empty_orbital": {"eV": 1.41, "percent_on_the_guest": 44}}, "-3": {"is_settled": false, "nearest_atoms_Å": {"Se": [2.28, 2.4, 2.41, 2.48, 2.59]}, "guest_off_its_site_Å": 0.53, "largest_move_of_a_host_atom_Å": 1.35, "the_cell's_moment_μB": 0, "highest_filled_orbital": {"eV": 1.03, "percent_on_the_guest": 41}, "lowest_empty_orbital": {"eV": 1.86, "percent_on_the_guest": 47}}}}, "HSE06": {"moments_and_shares": "Hirshfeld's and Voronoi's, in our DFT code", "nearest_atoms_of_the_replaced_atom_Å": {"Se": [2.36, 2.36, 2.36, 2.36]}, "by_charge": {"+1": {"is_settled": false, "nearest_atoms_Å": {"Se": [2.3, 2.3, 2.3, 2.3]}, "guest_off_its_site_Å": 0.02, "largest_move_of_a_host_atom_Å": 0.13, "the_cell's_moment_μB": 0, "highest_filled_orbital": {"eV": 0.17, "percent_on_the_guest": 27}, "lowest_empty_orbital": {"eV": 1.41, "percent_on_the_guest": 40}}, "0": {"is_settled": false, "nearest_atoms_Å": {"Se": [2.33, 2.33, 2.34, 2.33]}, "guest_off_its_site_Å": 0.02, "largest_move_of_a_host_atom_Å": 0.07, "the_cell's_moment_μB": 1, "moment_on_the_guest_μB": 0.63, "highest_filled_orbital": {"eV": 0.65, "percent_on_the_guest": 33}, "lowest_empty_orbital": {"eV": 2.22, "percent_on_the_guest": 42}}, "-2": {"is_settled": false, "nearest_atoms_Å": {"Se": [2.33, 2.41, 2.41, 2.41, 2.55]}, "guest_off_its_site_Å": 0.45, "largest_move_of_a_host_atom_Å": 1.38, "the_cell's_moment_μB": 1, "moment_on_the_guest_μB": 0.59, "highest_filled_orbital": {"eV": 0.84, "percent_on_the_guest": 27}, "lowest_empty_orbital": {"eV": 2.05, "percent_on_the_guest": 32}}, "-3": {"is_settled": false, "nearest_atoms_Å": {"Se": [2.27, 2.37, 2.41, 2.46, 2.57]}, "guest_off_its_site_Å": 0.55, "largest_move_of_a_host_atom_Å": 1.37, "the_cell's_moment_μB": 0, "highest_filled_orbital": {"eV": 1.2, "percent_on_the_guest": 30}, "lowest_empty_orbital": {"eV": 2.57, "percent_on_the_guest": 29}}}}}, "structure": {"host": {"relaxed_in": "r²SCAN+rVV10", "relaxed_by": "our DFT code", "cell": {"a": 5.793, "c": 9.642}, "sites": [["Ge", "4a", 0, 0, 0], ["Se", "8d", 0.2477, 0.25, 0.125]], "starting_structure": "a calculated one from the Materials Project"}, "defect_in_r²SCAN+rVV10": {"supercell_vectors_Å": [[-11.586, 0.0, 0.0], [0.0, -11.586, 0.0], [-5.793, -5.793, 9.642]], "the_16_nearest_atoms_from_the_guest_by_charge_Å": {"+2, not settled": [["Se", 1.39, 1.38, 1.23], ["Se", 1.38, -1.36, -1.26], ["Se", -1.41, 1.39, -1.21], ["Se", -1.38, -1.4, 1.22], ["Ge", 0.06, -3.01, 2.46], ["Ge", -0.06, 2.99, 2.48], ["Ge", -3.0, -0.06, -2.47], ["Ge", 3.0, 0.07, -2.51], ["Se", -1.47, -1.41, -3.65], ["Se", -1.41, 1.46, 3.66], ["Se", 1.42, -1.49, 3.66], ["Se", 1.46, 1.42, -3.69], ["Se", 4.31, -1.44, 1.2], ["Se", -4.32, -1.47, -1.14], ["Se", 1.48, -4.32, 1.13], ["Se", 4.32, 1.46, -1.16]], "+1, not settled": [["Se", 1.4, 1.37, 1.25], ["Se", -1.38, 1.4, -1.23], ["Se", -1.4, -1.39, 1.22], ["Se", 1.37, -1.38, -1.28], ["Ge", 0.03, -2.97, 2.43], ["Ge", -0.03, 2.98, 2.45], ["Ge", -2.99, -0.01, -2.45], ["Ge", 2.98, 0.03, -2.47], ["Se", 1.44, -1.49, 3.63], ["Se", -1.49, -1.41, -3.65], ["Se", -1.42, 1.49, 3.65], ["Se", 1.48, 1.44, -3.66], ["Se", 1.47, -4.33, 1.15], ["Se", -1.42, -4.33, -1.23], ["Se", 4.33, 1.47, -1.16], ["Se", 4.33, -1.43, 1.21]], "0, not settled": [["Se", -1.45, 1.45, -1.16], ["Se", 1.44, 1.44, 1.19], ["Se", 1.44, -1.41, -1.22], ["Se", -1.44, -1.45, 1.17], ["Ge", -0.01, -2.94, 2.42], ["Ge", -2.95, 0.04, -2.43], ["Ge", 0.03, 2.96, 2.43], ["Ge", 2.96, 0.0, -2.44], ["Se", 1.45, -1.46, 3.58], ["Se", -1.47, -1.41, -3.6], ["Se", -1.42, 1.48, 3.61], ["Se", 1.47, 1.45, -3.61], ["Se", -1.43, -4.34, -1.22], ["Se", 1.45, -4.34, 1.19], ["Se", -4.33, 1.44, 1.23], ["Se", -4.35, -1.42, -1.2]], "-2, not settled": [["Se", 1.18, 1.4, 1.43], ["Se", 1.55, -1.82, -0.3], ["Se", -1.51, -1.39, 1.28], ["Se", 0.65, 0.73, -2.22], ["Se", -2.04, 1.42, -0.65], ["Ge", 2.69, -0.47, -1.88], ["Ge", -3.23, 0.0, -2.04], ["Ge", -0.26, 2.83, 2.72], ["Se", -1.74, -1.47, -3.24], ["Ge", -0.36, -2.94, 2.71], ["Se", 1.25, -1.54, 3.85], ["Se", 4.07, 1.25, -0.93], ["Se", -1.72, 1.34, 3.88], ["Se", 1.21, 4.32, -0.92], ["Se", 4.2, -1.43, 1.66], ["Se", -1.68, -4.4, -0.84]], "-3, not settled": [["Se", 1.16, 1.39, 1.39], ["Se", 0.58, 0.74, -2.2], ["Se", 1.52, -1.86, -0.26], ["Se", -1.57, -1.31, 1.41], ["Se", -2.11, 1.42, -0.46], ["Ge", 2.61, -0.53, -1.88], ["Ge", -3.23, 0.06, -1.96], ["Se", -1.75, -1.42, -3.16], ["Ge", -0.42, -2.88, 2.76], ["Ge", -0.22, 2.92, 2.77], ["Se", 4.01, 1.23, -0.94], ["Se", 1.18, -1.48, 3.92], ["Se", -1.79, 1.39, 3.83], ["Se", 1.15, 4.39, -0.86], ["Se", -1.73, -4.31, -0.81], ["Se", 4.18, -1.36, 1.73]]}}}, "notes": {"on all the methods": ["Charges from +3 to −5 were calculated, in a supercell of 48 atoms whose images lie 11.6 Å apart. There, at one mean-value k-point, away from Γ, VASP relaxed 112 defect structures with PBEsol, and then, with r²SCAN+rVV10, the best at each charge that the defect held. A relaxation stops, often at its first step in the second functional, once it is predicted to gain under 4 meV more in the first or 8 meV in the second (16 after its first step), and that gain is counted. One that runs out of steps may have up to 50 meV left. The size correction (after Kumagai and Oba) uses a static permittivity of 9.4 to 10.5 by axis. Of the structures in PBEsol, 60 began from random distortions, at charges of +2, +1, 0, −1, −2, −3 and −4, and two of these came to no usable end. Where PBEsol left other forms near the best there, the lowest few were relaxed in r²SCAN+rVV10 too. Last, four in PBEsol began from the best structure of a nearby charge. That stage, with its finds carried to nearby charges, lowered the first supercell's own state by 0.07 eV at −2, 0.11 eV at −3, 0.46 eV at −4 and 0.53 eV at −5. Since the first supercell's size can decide between close structures, one more of them, at a charge of −3, was relaxed in r²SCAN+rVV10 in a larger one too. No clearly lower state came of that.", "Every value leaves out spin–orbit coupling, which in r²SCAN+rVV10 narrows the host's gap by 0.06 eV (4%). It is strong in the 5d shell of Re, so any level or spin that involves that shell is less sure.", "The host was relaxed with its symmetry kept. On a coarser k-mesh that both codes took, VASP's gap with the supercell's PAW files differs from our DFT code's in HSE06 by +0.000 eV (+0.0%), and in DD-RSH-CAM by −0.019 eV (−0.7%).", "DD-RSH-CAM's share of exact exchange comes from the electronic permittivity in r²SCAN, and wasn't made self-consistent. Fitted to the screening in the random-phase approximation on r²SCAN's bands, its inverse range is 1.19 Å⁻¹.", "The search can still miss a lower structure. In 91 settled defects of a random sample, twelve further random starting structures at each charge that they held lowered the least energy at some Fermi level by over 0.1 eV in 11, in r²SCAN's first supercell. The median of those falls was 0.4 eV (17% of the gap), and the largest 1.9 eV. Counting unstable charges too, 27 of 424 states fell by over 0.1 eV. This record's values include no such further random structures.", "At a charge of −2, −3 and −4, the stage with random starts replaced the search's earlier state, for a gain of under 0.5 eV. That earlier state may not have gone on to any larger supercell or hybrid, where it could be the lower. ", "To scale any error here, 0.1 eV is 4.2% of this crystal's gap in HSE06. The tests and other runs of ours that the methods' notes cite mostly used earlier builds of the programs."], "on r²SCAN+rVV10": ["Aligned by the mean electrostatic potential, HSE06's valence-band top lies 0.28 eV below r²SCAN+rVV10's, and its conduction-band bottom 0.29 eV above r²SCAN+rVV10's, whose gap is 1.80 eV with the supercell's settings. Unless it is said below, a deep level stays put while those edges move, so its depth changes by that edge's shift.", "With r²SCAN+rVV10, VASP also relaxed the states that are stable or nearly so in a larger supercell, of 96 atoms whose images lie 15.1 Å apart, and corrected them likewise. That changed their energies by −0.06 eV at +2, −0.05 eV at +1, −0.04 eV at 0, +0.05 eV at −1, +0.03 eV at −2, +0.13 eV at −3 and +0.28 eV at −4. The results include those changes, while the structures and the relaxation that follows a capture are the first cell's. Any other charge takes the change of the nearest one that was repeated. Counting from the valence-band top, the first cell alone gave (+2/+1) at 0.13 eV; (+1/0) at 0.86 eV; (0/−2) at 1.70 eV; (−2/−3) at 2.19 eV. Not all of that is settled.", "At a charge of +2, with one unpaired electron and 61% of the atoms' spin on one Re, it has 4 Se at 2.32 Å, where Ge had 4 Se at 2.37 Å. At a charge of +1, it has 4 Se at 2.32 Å, where Ge had 4 Se at 2.37 Å. At a charge of 0, with one unpaired electron and 76% of the atoms' spin on one Re, it has 4 Se at 2.35 Å, where Ge had 4 Se at 2.37 Å. At a charge of −2, with one unpaired electron and 64% of the atoms' spin on one Re, it has 5 Se at 2.32 to 2.56 Å, where Ge had 4 Se at 2.37 Å, and lies 0.5 Å off the site, and one Se atom has moved 1.4 Å towards the defect's site. At a charge of −3, it has 5 Se at 2.28 to 2.59 Å, where Ge had 4 Se at 2.37 Å, and lies 0.5 Å off the site, and one Se atom has moved 1.4 Å towards the defect's site.", "At a charge of −5 it or the atoms near it can rearrange, but the best such structure that was found misses being stable by 0.47 eV where it comes nearest: it has 5 Se at 2.26 to 2.55 Å, where Ge had 4 Se at 2.37 Å, and lies 0.6 Å off the site, and one Se atom has moved 1.3 Å towards the defect's site.", "At a charge of +1 the defect can capture an electron from the conduction-band bottom, which frees 1.50 eV. The atoms then move, by 2.6 amu^½ Å in mass-weighted distance, and give 0.19 eV to phonons, so the emission peaks at 1.31 eV. Of that relaxation, 0.07 eV is the correction for the cell's size, mostly for the ions' polarisation beyond it. The motion and its forces are only those within the cell. By the forces that set off that motion, the phonons' mean energy is 23 meV, and so the Huang–Rhys factor is 8.3. That makes the band 0.15 eV wide at half its height in the cold, and 0.24 eV at 300 K. The two states' parabolas cross 2.3 eV up, which is the classical barrier to capture without light. Any error in HSE06's gap passes into these energies. Stiff modes rule the phonons' mean energy, so the Huang–Rhys factor is a lower bound. This isn't the light of a transition within Re's own d or f shells, which wasn't calculated. In our tests of an earlier version of this method in GaN, emission peaks were 0.15 to 0.9 eV too low, or 4 to 26% of its gap.", "At a charge of −3 and −5 at least one starting structure didn't settle, or moved atoms too far out for this cell, and is left out. Where Re has a partly filled d or f shell, its levels are less sure, since r²SCAN misplaces such a shell. That near the valence-band top, and at so high a charge, (+2/+1) may not lie in the gap at all, given the error of the correction for the cell's size. That near the conduction-band bottom, and at so high a charge, (−2/−3) may not lie in the gap at all, given the error of the correction for the cell's size.", "The closed shell at a charge of −1 came out unstable beside a stable open one, from whose structure it may not have been started. So a lower form or spin of it may have been missed, and its energy and levels aren't settled. That charge may be the lowest in mid-gap, so the energy there isn't settled.", "These numbers aren't settled, and are only for information. The charges that came out stable are +2, +1, 0, −2 and −3. With the Fermi level at the valence-band top, the formation energy came out at 1.65 eV at a charge of +3 and 3.58 eV at −1. Counted from the valence-band top, the runs put the level (0/−2) at 1.74 eV. In mid-gap the formation energy came out at 1.73 eV.", "At a charge of −4, where it isn't stable, the last carriers may be the band's own, which only so small a cell holds near the defect. The size correction reaches 2.4 eV in the first supercell, so the energy at a charge of −4 and −5 is less sure. The level (+2/+1) lies inside r²SCAN's own valence band, and would leave the gap if it moved with that edge to HSE06's. The level (−2/−3) lies inside r²SCAN's own conduction band, and would leave the gap if it moved with that edge to HSE06's. Its structure at a charge of −1 isn't described here, and may differ by bonds that are broken or made.", "The formation energies count from the elements at 0 K, and not from a real growth, since a compound that limits that is held out so that predictions can be checked on it. So they don't tell how readily the defect forms, and may be below zero.", "Only the nearest neighbours are listed, so longer bonds may be left out."], "on HSE06": ["Our DFT code then relaxed the perfect cell and 13 of the defect's structures in HSE06, on the same lattice but without dispersion forces. The perfect cell's atoms moved by up to 0.02 Å, which gained 0.05 eV, and the defect's structures were given the same moves beforehand. The valence-band top and the gap of 2.44 eV are HSE06's by our DFT code for the crystal's own cell, whose atoms were relaxed likewise, but on a k-mesh and with its symmetry kept. That widened the gap by 0.07 eV.", "The study in r²SCAN has these doubts. The closed shell at a charge of −1 came out unstable beside a stable open one, from whose structure it may not have been started. So a lower form or spin of it may have been missed, and its energy and levels aren't settled. That charge may be the lowest in mid-gap, so the energy there isn't settled. The hybrid started only from its structures, so a level beside a charge of −1 isn't settled here either.", "At each structure's end our DFT code searched for a lower electronic state, with the net spin free. The atoms were held in that search, so it can miss a state that is lower only once they have moved. For the states that count it found none more than 0.03 eV lower.", "With r²SCAN+rVV10, VASP also relaxed the states that are stable or nearly so in a larger supercell, of 96 atoms whose images lie 15.1 Å apart, and corrected them likewise. That changed their energies by −0.06 eV at +2, −0.05 eV at +1, −0.04 eV at 0, +0.05 eV at −1, +0.03 eV at −2, +0.13 eV at −3 and +0.28 eV at −4. HSE06 wasn't run in that cell, and its energies at those charges are given the same changes. Any other charge takes the change of the nearest one that was repeated.", "As the Fermi level rises through the gap, the defect's charge seems to go from +1 to 0, then −2, then −3. (+1/0) lies 0.86 eV above the valence-band top and 1.59 eV below the conduction-band bottom. (0/−2) isn't settled, and came out 1.81 eV above the valence-band top and 0.64 eV below the conduction-band bottom. It takes more than one electron at once (negative U), and there the charge −1 lies 0.16 eV higher. (−2/−3) lies 2.42 eV above the valence-band top and 0.02 eV below the conduction-band bottom.", "Counting from the valence-band top, the study from r²SCAN+rVV10's energies, in HSE06's gap of 2.38 eV on r²SCAN's structure, has (+2/+1) at 0.13 eV; (+1/0) at 0.88 eV; (0/−2) at 1.74 eV; (−2/−3) at 2.28 eV. Not all of that study's levels are settled.", "At a charge of +1, it has 4 Se at 2.30 Å, where Ge had 4 Se at 2.36 Å. At a charge of 0, with one unpaired electron and 62% of the atoms' spin on one Re, it has 4 Se at 2.33 Å, where Ge had 4 Se at 2.36 Å. At a charge of −2, with one unpaired electron and 56% of the atoms' spin on one Re, it has 5 Se at 2.33 to 2.55 Å, where Ge had 4 Se at 2.36 Å, and lies 0.4 Å off the site, and one Se atom has moved 1.4 Å towards the defect's site. At a charge of −3, it has 5 Se at 2.27 to 2.57 Å, where Ge had 4 Se at 2.36 Å, and lies 0.5 Å off the site, and one Se atom has moved 1.4 Å towards the defect's site.", "At a charge of −5 it can rearrange, but the best such structure that was found misses being stable by 0.49 eV where it comes nearest: it has 5 Se at 2.25 to 2.53 Å, where Ge had 4 Se at 2.36 Å, and lies 0.6 Å off the site, and one Se atom has moved 1.3 Å towards the defect's site.", "The defect's own relaxation in HSE06 gained 0.04 eV at +3, 0.02 eV at +2, 0.02 eV at +1, 0.02 eV at 0, 0.02 eV at −1, 0.03 eV at −2, 0.03 eV at −3, 0.05 eV at −4 and 0.07 eV at −5.", "At a charge of +1 the defect can capture an electron from the conduction-band bottom, which frees 1.59 eV. The atoms then move, by 2.8 amu^½ Å in mass-weighted distance, and give 0.24 eV to phonons, so the emission peaks at 1.35 eV. Of that relaxation, 0.07 eV is the correction for the cell's size, mostly for the ions' polarisation beyond it. The motion and its forces are only those within the cell. By the forces that set off that motion, the phonons' mean energy is 26 meV, and so the Huang–Rhys factor is 9.2. That makes the band 0.18 eV wide at half its height in the cold, and 0.27 eV at 300 K. The two states' parabolas cross 1.9 eV up, which is the classical barrier to capture without light. Any error in HSE06's gap passes into these energies. Stiff modes rule the phonons' mean energy, so the Huang–Rhys factor is a lower bound. This isn't the light of a transition within Re's own d or f shells, which wasn't calculated. This hybrid's light, as it's calculated here, wasn't checked against measurement.", "At a charge of −3 and −5 at least one starting structure didn't settle, or moved atoms too far out for this cell, and is left out. Where Re has a partly filled d or f shell, its levels are less sure, since its starting structures and spins come from semilocal functionals, and a hybrid too can misplace such a shell. That near the conduction-band bottom, and at so high a charge, (−2/−3) may not lie in the gap at all, given the error of the correction for the cell's size.", "HSE06 often makes so wide a gap too narrow, by a few tenths of an eV or, in the widest, by over 2 eV, so levels may lie further from one edge or both than is given, and one just inside the true gap may be missed.", "Only the nearest neighbours are listed, so longer bonds may be left out."], "on DD-RSH-CAM": ["Our DFT code then relaxed the perfect cell and 13 of the defect's structures in DD-RSH-CAM, on the same lattice but without dispersion forces. The perfect cell's atoms moved by up to 0.02 Å, which gained 0.07 eV, and the defect's structures were given the same moves beforehand. The valence-band top and the gap of 2.85 eV are DD-RSH-CAM's by our DFT code for the crystal's own cell, whose atoms were relaxed likewise, but on a k-mesh and with its symmetry kept. That widened the gap by 0.09 eV. DD-RSH-CAM's share of exact exchange falls from 100% at short range to 14% at long range, which is the inverse of the crystal's electronic permittivity, and is half way between at 0.4 Å.", "At each structure's end our DFT code searched for a lower electronic state, with the net spin free. The atoms were held in that search, so it can miss a state that is lower only once they have moved. For the states that count it found none more than 0.03 eV lower.", "With r²SCAN+rVV10, VASP also relaxed the states that are stable or nearly so in a larger supercell, of 96 atoms whose images lie 15.1 Å apart, and corrected them likewise. That changed their energies by −0.06 eV at +2, −0.05 eV at +1, −0.04 eV at 0, +0.05 eV at −1, +0.03 eV at −2, +0.13 eV at −3 and +0.28 eV at −4. DD-RSH-CAM wasn't run in that cell, and its energies at those charges are given the same changes. Any other charge takes the change of the nearest one that was repeated.", "Its levels in DD-RSH-CAM aren't settled, since not every run finished soundly.", "Counting from the valence-band top, the study from r²SCAN+rVV10's energies, in HSE06's gap of 2.4 eV, has (+2/+1) at 0.13 eV; (+1/0) at 0.88 eV; (0/−2) at 1.74 eV; (−2/−3) at 2.28 eV. That puts (+2/+1) 2.24 eV, (+1/0) 1.50 eV, (0/−2) 0.64 eV and (−2/−3) 0.10 eV below HSE06's conduction-band bottom. Not all of that study's levels are settled.", "These further numbers aren't settled. A state at a charge of −5 isn't counted, since in the hybrid even the atoms far from the defect moved a long way. If it is counted, then by DD-RSH-CAM's own states, at +3, +2, +1, 0, −1, −2, −3, −4 and −5, (+2/+1) lies 0.13 eV above the valence-band top, (+1/0) lies 0.93 eV above the valence-band top, (0/−2) lies 0.75 eV below the conduction-band bottom, (−2/−3) lies 0.15 eV below the conduction-band bottom and the uncounted state at a charge of −5 misses being stable by 0.26 eV."]}, "run_times": ["HSE06 single point, with a search for lower states, in our DFT code, 2 runs (48 atoms): 215 to 343 s each on 8 vCPUs (AMD EPYC).", "HSE06 relaxation, with a search for lower states, in our DFT code, 14 runs (48 atoms): 350 to 2,327 s each on 8 vCPUs (AMD EPYC, Intel Xeon).", "HSE06 band edges of the host in our DFT code, 2 runs (6 atoms): 14 to 20 s each on 16 vCPUs (AMD EPYC).", "HSE06 relaxation of the host's own cell in our DFT code (6 atoms): 11 s on 8 vCPUs (AMD EPYC).", "DD-RSH-CAM single point, with a search for lower states, in our DFT code (48 atoms): 403 s on 8 vCPUs (AMD EPYC).", "DD-RSH-CAM relaxation, with a search for lower states, in our DFT code, 14 runs (48 atoms): 378 to 2,913 s each on 8 vCPUs (AMD EPYC, Intel Xeon).", "DD-RSH-CAM band edges of the host in our DFT code, 2 runs (6 atoms): 26 to 28 s each on 16 vCPUs (AMD EPYC).", "DD-RSH-CAM relaxation of the host's own cell in our DFT code (6 atoms): 17 s on 8 vCPUs (AMD EPYC).", "HSE06 single point of a reference in our DFT code, 2 runs (2 atoms): 20 s each on 8 vCPUs (AMD EPYC).", "r²SCAN+rVV10 single point, with a search for lower states, in our DFT code, 6 runs (48 atoms): 47 to 283 s each on 8 vCPUs (AMD EPYC, Intel Xeon).", "r²SCAN+rVV10 single point of a reference in our DFT code, 2 runs (2 atoms): 3 to 6 s each on 8 vCPUs (AMD EPYC).", "G₀W₀ of the host in our DFT code (6 atoms): 13 s on 16 vCPUs (AMD EPYC).", "G₀W₀ of a doped supercell in our DFT code, 3 runs (48 atoms): 51 to 174 s each on 16 vCPUs (AMD EPYC, Intel Xeon)."]}